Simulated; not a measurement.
{"formula": "C10H16Cu2I2NP", "space_group": "P-1", "property": "relaxed structure and formation energy", "method": {"name": "r²SCAN+rVV10", "program": "dft", "known_error": "On molecular and organic crystals with hydrogen in our tests, none with a Hubbard U, it put 14 formation energies 0.1 eV per atom below their measured enthalpies, and made volumes 5% too small, on average. Its competing phases and elements may have used any of our builds. Put on one zero, their energies agreed within 0.13 meV per atom in nine of ten, but about one magnetic run in fifty ended in another state."}, "notes": ["The values with spin–orbit coupling rest on a further run, with no atom moved. All the others leave it out.", "The hull is built from a list of measured and predicted phases of these elements, in the same method. Most of those were relaxed by a learned potential and then loosely by DFT, which in a few left the potential's cell as it was.", "In our tests the cohesive energies of 22 transition metals missed by 0.4 eV per atom on average, and a compound carries its elements' errors in proportion.", "The formation energy leaves out zero-point energy, which matters with so much hydrogen.", "The cohesive energy is relative to free atoms, and not to free molecules.", "An organic compound can lie far above the hull and still keep, since its bonds change only over high barriers.", "The groups are judged by their atoms' distances, and leave out bonds to metals.", "A label such as H1 counts that element's sites, in the structure's order.", "Our list of phases has no other structure of this formula, so none was compared.", "r²SCAN binds monovalent Cu in halides too weakly against divalent Cu and the metal, by 0.3 to 0.5 eV for each Cu atom in our tests against measurement. So it makes the real CuCl, CuBr and CuI unstable, and halides with less Cu too stable.", "r²SCAN+rVV10 puts Cu's and Ag's filled d levels too high, so such a compound's gap is typically 0.6 to 1.1 eV too narrow, and can close."], "values": {"formation_energy_eV_per_atom": -0.134, "energy_above_hull_meV_per_atom": 106, "cohesive_energy_eV_per_atom": 4.32, "band_gap_eV": 2.04, "gap_is_direct": false, "least_direct_gap_eV": 2.05, "density_g_per_cm3": 2.55, "volume_Å3_per_atom": 11.45, "magnetic_order": "none", "formation_energy_with_spin_orbit_eV_per_atom": -0.132, "band_gap_with_spin_orbit_eV": 2.01, "least_direct_gap_with_spin_orbit_eV": 2.03, "covalent_groups_of_non_metals_per_formula_unit": {"C10H16NP": 1}, "dimensions_of_bonding": 0, "is_polar": false, "nearest_neighbours_Å": {"H–C": 1.08, "N–C": 1.34, "C–P": 1.83, "N–Cu": 1.98, "Cu–P": 2.17, "Cu–I": 2.62}, "neighbours": {"N": "2 C at 1.34 and 1.35 Å (118° apart) and 1 Cu at 1.98 Å", "H1, H2, H3, H4, H5, H6, H7, H8, H9, H10, H11, H12, H13, H14, H15 and H16": "1 C at 1.08 to 1.10 Å", "Cu1": "1 P at 2.17 Å, 2 Cu at 2.48 and 2.79 Å and 3 I (1 at 2.62, 1 at 2.64 and 1 at 3.12 Å) [CuPI₃, with angles of 93 to 139°]", "Cu2": "1 N at 1.98 Å, 2 Cu at 2.48 and 2.79 Å and 3 I (1 at 2.69, 1 at 2.72 and 1 at 2.76 Å) [CuNI₃ tetrahedron, angles 101 to 135°]", "C1 and C10": "3 H at 1.09 Å and 1 C at 1.52 to 1.53 Å", "C2": "1 H at 1.09 Å, 1 N at 1.34 Å and 1 C at 1.38 Å (N–C–C 123°)", "C3, C5 and C9": "2 H at 1.09 to 1.10 Å (106 to 109° apart), 1 C at 1.49 to 1.53 Å and 1 P at 1.83 to 1.84 Å (C–C–P 111 to 116°)", "C4, C6 and C8": "1 H at 1.08 Å and 2 C at 1.38 to 1.39 Å (C–C–C 118 to 120°)", "C7": "1 N at 1.35 Å and 2 C at 1.39 and 1.49 Å", "P": "3 C (2 at 1.83 and 1 at 1.84 Å) and 1 Cu at 2.17 Å", "I1": "4 Cu (3 at 2.64 to 2.76 and 1 at 3.12 Å)", "I2": "2 Cu at 2.62 and 2.72 Å (55° apart)"}, "shortest_distances_of_other_pairs_Å": {"Cu–C": 2.83}, "lowest_mixture_of_other_formulas": [{"formula": "C4H12PI", "space_group": "P6_3mc", "share_of_atoms": 0.562, "formation_energy_eV_per_atom": -0.26, "structure_is_by_analogy": true}, {"formula": "NH4I", "space_group": "P4/nmm", "share_of_atoms": 0.188, "formation_energy_eV_per_atom": -0.499, "structure_is_from": "the Materials Project"}, {"formula": "C", "share_of_atoms": 0.188}, {"formula": "Cu", "share_of_atoms": 0.062}], "energy_above_that_mixture_meV_per_atom": 106}, "structure": {"cell": {"a": 9.228, "b": 9.939, "c": 9.971, "alpha": 70.08, "beta": 67.35, "gamma": 62.31}, "sites": [["N", "2i", 0.2357, 0.1523, 0.0624], ["H", "2i", 0.023, 0.2248, 0.4308], ["H", "2i", 0.061, 0.7758, 0.7013], ["H", "2i", 0.1109, 0.3778, 0.9679], ["H", "2i", 0.1604, 0.6192, 0.6092], ["H", "2i", 0.1488, 0.9519, 0.478], ["H", "2i", 0.1737, 0.4957, 0.112], ["H", "2i", 0.244, 0.5548, 0.3802], ["H", "2i", 0.3317, 0.7824, 0.4887], ["H", "2i", 0.3237, 0.5936, 0.1869], ["H", "2i", 0.3496, 0.3174, 0.2904], ["H", "2i", 0.424, 0.8597, 0.061], ["H", "2i", 0.402, 0.4399, 0.8008], ["H", "2i", 0.4547, 0.0326, 0.3118], ["H", "2i", 0.4493, 0.5952, 0.6706], ["H", "2i", 0.5223, 0.5656, 0.3891], ["H", "2i", 0.5015, 0.8244, 0.2134], ["Cu", "2i", 0.0042, 0.0872, 0.7881], ["Cu", "2i", 0.1417, 0.0876, 0.9585], ["C", "2i", 0.0944, 0.7449, 0.5953], ["C", "2i", 0.184, 0.3061, 0.0478], ["C", "2i", 0.2041, 0.8286, 0.4745], ["C", "2i", 0.2213, 0.3708, 0.1268], ["C", "2i", 0.3276, 0.6074, 0.2896], ["C", "2i", 0.3185, 0.2721, 0.2251], ["C", "2i", 0.3324, 0.0563, 0.1562], ["C", "2i", 0.3754, 0.1135, 0.2388], ["C", "2i", 0.3907, 0.8867, 0.1693], ["C", "2i", 0.5092, 0.5309, 0.303], ["P", "2i", 0.2211, 0.8158, 0.2897], ["I", "2i", 0.2037, 0.8154, 0.9057], ["I", "2i", 0.1855, 0.259, 0.6786]], "relaxed_in": "r²SCAN+rVV10", "before_relaxation": {"source": "a measured one from the Crystallography Open Database", "space_group": "P-1", "cell": {"a": 9.415, "b": 10.018, "c": 10.21, "alpha": 69.31, "beta": 66.66, "gamma": 62.81}, "sites": [["N", "2i", 0.239, 0.1498, 0.0595], ["H", "2i", 0.0116, 0.2248, 0.4288], ["H", "2i", 0.0757, 0.7588, 0.6853], ["H", "2i", 0.1314, 0.369, 0.9779], ["H", "2i", 0.149, 0.6262, 0.5974], ["H", "2i", 0.1645, 0.9258, 0.478], ["H", "2i", 0.1932, 0.4724, 0.1098], ["H", "2i", 0.2396, 0.5566, 0.356], ["H", "2i", 0.321, 0.7668, 0.4822], ["H", "2i", 0.3255, 0.6002, 0.1857], ["H", "2i", 0.3524, 0.301, 0.2734], ["H", "2i", 0.414, 0.865, 0.0697], ["H", "2i", 0.4349, 0.4349, 0.7674], ["H", "2i", 0.4377, 0.0372, 0.2984], ["H", "2i", 0.478, 0.5867, 0.6912], ["H", "2i", 0.4787, 0.5306, 0.4046], ["H", "2i", 0.4806, 0.8293, 0.2049], ["Cu", "2i", 0.0152, 0.0895, 0.7746], ["Cu", "2i", 0.1514, 0.0905, 0.9473], ["C", "2i", 0.095, 0.7372, 0.592], ["C", "2i", 0.1933, 0.3009, 0.0453], ["C", "2i", 0.2074, 0.8175, 0.4703], ["C", "2i", 0.2301, 0.3643, 0.1221], ["C", "2i", 0.3152, 0.6088, 0.2829], ["C", "2i", 0.3234, 0.2631, 0.2183], ["C", "2i", 0.3305, 0.053, 0.1538], ["C", "2i", 0.3734, 0.1072, 0.2332], ["C", "2i", 0.3817, 0.8855, 0.1676], ["C", "2i", 0.4853, 0.5218, 0.3096], ["P", "2i", 0.2164, 0.8117, 0.2901], ["I", "2i", 0.191, 0.822, 0.9074], ["I", "2i", 0.197, 0.2576, 0.6737]]}}, "measured": ["Measured at 153 K: a = 9.415 Å, b = 10.018 Å, c = 10.210 Å, α = 69.31°, β = 66.66° and γ = 62.81° (Inorganic Chemistry, 2012; COD 4327765). The relaxed volume is 4.7% smaller. In the measured cell, the relaxed fractional coordinates put every atom but H within 0.26 Å of its measured place, and every H within 0.60 Å. A measured place of H is often rough, above all where it was found with X-rays, which hardly see H and put it too near the atom that it is bonded to."], "notes_on_the_results": {"notes": ["DFT reaches this structure both by itself and after a learned potential has taken the relaxation's first steps. No distortion of lower symmetry was looked for, except any that an order of spins or orbitals brings, so the crystal may be unstable against one.", "Through its 3 I, Cu1 shares a face with 1 Cu, and edges with 2 Cu. Through its 1 N and 3 I, Cu2 shares a face with 1 Cu, and edges with 2 Cu. That count leaves out C and P.", "The strongest bonds, judged by their lengths, form separate Cu₄C₂₀P₂N₂H₃₂I₄ groups, and the shortest contact between those is H–H at 2.14 Å. Between atoms other than H it is N–C at 3.26 Å.", "The formation energy is relative to N₂ molecules, H₂ molecules, fcc Cu, graphite, black P (measured enthalpies usually start from red P or else from white P, which lies higher) and solid I₂.", "No moments survive from a start with parallel spins.", "The band gap is indirect, from the zone-boundary point k = (0.5, 0.5, 0) to a point near k = (0.39, 0.19, 0.56). The least direct gap lies at the zone-boundary point k = (0.5, 0.5, 0). Here k is in the reciprocal axes of the conventional cell."]}, "run_times": {"relaxation_and_ground_state": ["The learned potential PET-MAD, first guess at the structure, which DFT may not use (64 atoms): 36 s on 4 vCPUs (AMD EPYC).", "r²SCAN+rVV10 single point, 3 runs (64 atoms): from 9 s (12 k-points) to 28 s (12 k-points, spin-polarised) on 16 vCPUs (Intel Xeon), summing to 62 s.", "r²SCAN+rVV10 relaxation, 4 runs (64 atoms): from 15 s (18 k-points, 2 steps) to 47 s (12 k-points, 11 steps) on 16 vCPUs (Intel Xeon), summing to 2.1 min.", "r²SCAN+rVV10 single point with band energies, 3 runs (64 atoms, 18 k-points): from 26 s (bands at 30 k-points) to 37 s (bands at 70 k-points) on 16 vCPUs (Intel Xeon), summing to 95 s.", "r²SCAN+rVV10+SOC single point with band energies (64 atoms, 12 k-points, bands at 13 k-points): 51 s on 16 vCPUs (Intel Xeon).", "Together these used 91 vCPU-minutes."]}}